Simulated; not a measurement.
{"formula": "Ca2(Se2O5)(SeO3)", "space_group": "P-1", "property": "surface energy and band edges", "of": {"face": "(0 1 0)", "termination": "O, with O at 0.78 Å, Se at 1.06 Å and Se at 2.05 Å beneath it as cut"}, "method": {"name": "r²SCAN on a slab, with HSE06 for the band edges that are marked so", "program": "dft", "known_error": "In our tests on ten faces, ionisation energies were on average 0.4 eV off in HSE06 and 0.8 in r²SCAN, and up to 1.1 and 1.7 too low (MgO), and seven faces' affinities 0.3 and 0.4 eV off on average, and up to 0.9 and 1.2; the surface energy is untested."}, "notes": ["The cut isn't flat, but goes round some atoms.", "The cut breaks 4.2 Ca–O (2.31 Å) bonds per nm², for the two new faces together.", "The slab is bare and stoichiometric. A learned potential (PET-OMat) chose its cut and starting positions, from which r²SCAN relaxed it, with its middle held. A reconstruction may have been missed.", "The remaining notes are on the crystal's structure and ground state.", "The gap in r²SCAN is typically 20 to 30% too narrow, by our tests."], "caution": "Some of these results are doubtful; see the notes after them.", "values": {"surface_energy_J_per_m2": 0.12, "ionisation_energy_eV": 6.69, "electron_affinity_eV": 2.74, "ionisation_energy_hse06_eV": 7.27, "electron_affinity_hse06_eV": 2.35, "gap_at_face_eV": 3.94, "tensile_surface_stress_averaged_over_directions_N_per_m": -0.1, "outer_atoms_move_out_from_slab_middle_A": {"O": -1.17}}, "structure": {"cell": {"a": 5.521, "b": 8.255, "c": 8.725, "alpha": 92.8, "beta": 95.91, "gamma": 97.33}, "sites": [["Ca", "2i", 0.2079, 0.3392, 0.0381], ["Ca", "2i", 0.258, 0.5442, 0.6525], ["Se", "2i", 0.225, 0.1774, 0.4207], ["Se", "2i", 0.2734, 0.9435, 0.8177], ["Se", "2i", 0.3242, 0.6899, 0.2396], ["O", "2i", 0.0054, 0.0222, 0.3112], ["O", "2i", 0.0484, 0.3147, 0.4782], ["O", "2i", 0.0484, 0.5733, 0.1788], ["O", "2i", 0.1819, 0.7547, 0.8702], ["O", "2i", 0.2486, 0.0731, 0.9628], ["O", "2i", 0.3674, 0.2668, 0.2798], ["O", "2i", 0.4114, 0.6267, 0.4159], ["O", "2i", 0.4903, 0.4178, 0.86]], "relaxed_in": "r²SCAN", "starting_structure": "a calculated one from the Materials Project", "slab": {"atoms": 78, "thickness_A": 24.5, "surface_cell": {"a": 5.52, "b": 8.72, "gamma": 84.1}}}, "ground_state": {"method": "r²SCAN", "program": "dft", "energy_above_hull_meV_per_atom": 0, "magnetic_order": "none"}, "notes_on_the_results": {"notes": ["Relaxing moves O atoms by up to 1.9 Å, so the values are of a face that has rearranged, and may no longer end as it was cut.", "The face is weakly bound and r²SCAN lacks long-range dispersion forces, so its surface energy may be too low."]}, "run_times": {"this_property": ["The learned potential PET-OMat, first guess at the structure, which DFT may not use (26 atoms): 14 s on 4 vCPUs (AMD EPYC).", "The learned potential PET-OMat, screening and relaxations of candidate slabs, 4 runs: from 2.9 min (at most 128 atoms, 1 face) to 17 min (at most 128 atoms, 17 faces) on 16 vCPUs (AMD EPYC), summing to 31 min.", "r²SCAN relaxation in a fixed cell, 6 runs (cell with vacuum): from 29 s (52 atoms, 6 k-points, 7 steps) to 2.3 min (130 atoms, 3 k-points, 13 steps) on 16 vCPUs (AMD EPYC), summing to 5.3 min.", "r²SCAN single point, 11 runs: from 9 s (26 atoms, 36 k-points) to 2.4 min (130 atoms, 8 k-points, cell with vacuum) on 16 vCPUs (AMD EPYC), summing to 6.6 min.", "r²SCAN single point with band energies, 3 runs (cell with vacuum): from 1.7 min (78 atoms, 12 k-points, bands at 29 k-points) to 4.0 min (130 atoms, 8 k-points, bands at 14 k-points) on 16 vCPUs (AMD EPYC), summing to 7.6 min.", "r²SCAN single point with band energies, 2 runs (26 atoms, bands at 1 k-point): 18 s (18 k-points) and 19 s (20 k-points) on 4 vCPUs (AMD EPYC).", "HSE06 single point with band energies (26 atoms, 18 k-points, bands at 2 k-points): 31 s on 16 vCPUs (AMD EPYC).", "HSE06 single point, 2 runs (52 atoms, 6 k-points, cell with vacuum): 82 to 90 s each on 16 vCPUs (AMD EPYC).", "Together these used 14 vCPU-hours.", "These runs were for 3 cuts of its faces together."]}}